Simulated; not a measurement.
{"formula": "MoAl3", "space_group": "C2/m", "property": "surface energy and work function", "of": {"face": "(5 1 -2)", "termination": "MoAl3, with MoAl3 at 2.22 Å beneath it as cut"}, "method": {"name": "r²SCAN on a slab", "program": "our DFT code", "known_error": "In our r²SCAN tests, work functions were 0.2 eV too low on average and up to 0.7 (37 faces of 16 crystals), and five elements' mean surface energies within 21% of measurement; compounds' are untested."}, "notes": ["The surface stress is rough: in our test on one face of a metal, it went from 0.8 to 1.9 N/m with the mesh and the thickness.", "The cut breaks 22.2 Al–Al (2.64 to 2.86 Å) and 22.2 Mo–Al (2.56 to 2.97 Å) bonds per nm², for the two new faces together.", "The slab is bare and stoichiometric. A learned potential (PET-OMat) chose its cut and starting positions, from which r²SCAN relaxed it. A reconstruction may have been missed, and no other thickness was tried.", "The remaining notes are on the crystal's structure and ground state.", "A measured crystal that otherwise matches it is reported with a distortion to a lower symmetry, which the calculated one lacks."], "caution": "The crystal's structure or ground state is in some doubt; see the notes after the results.", "structure": {"cell": {"a": 16.374, "b": 3.585, "c": 8.345, "beta": 102.07}, "sites": [["Mo", "4i", 0.0734, 0, 0.1788], ["Mo", "4i", 0.3048, 0, 0.272], ["Al", "4i", 0.0655, 0, 0.6776], ["Al", "4i", 0.1875, 0, 0.9698], ["Al", "4i", 0.1889, 0, 0.4799], ["Al", "4i", 0.3124, 0, 0.7795], ["Al", "4i", 0.4343, 0, 0.5798], ["Al", "4i", 0.4401, 0, 0.0842]], "relaxed_in": "r²SCAN", "starting_structure": "a measured one from the Crystallography Open Database", "slab": {"atoms": 80, "thickness_A": 11.1, "surface_cell": {"a": 10.55, "b": 11.0, "gamma": 111.5}}}, "values": {"surface_energy_J_per_m2": 1.82, "work_function_eV": 4.49, "tensile_surface_stress_averaged_over_directions_N_per_m": 2.9, "outer_atoms_move_out_from_slab_middle_A": {"Al": {"least": -0.01, "greatest": 0.23}, "Mo": -0.12}}, "ground_state": {"method": "r²SCAN", "program": "our DFT code", "energy_above_hull_meV_per_atom": 0, "magnetic_order": "none"}, "notes_on_the_results": {"notes": ["The remaining notes are on the crystal's structure and ground state.", "The crystal's relaxation began in space group Cm with 16 atoms in the primitive cell, and ended within 0.03 Å of the higher symmetry of space group C2/m.", "An estimate puts this formula's other structure higher. It rests on a stored DFT result in VASP's r²SCAN, shifted by a fit to the scale of our DFT code's r²SCAN. Only the shift depends on a structure that a learned potential relaxed.", "The ground state's bands, in r²SCAN, touch or overlap only slightly, and that functional can close a real gap."]}, "run_times": {"this_property": ["The learned potential PET-OMat, first guess at the structure, which DFT may not use (16 atoms): 9 s on 4 vCPUs (AMD EPYC).", "The learned potential PET-OMat, screening and relaxations of candidate slabs, 3 runs (at most 112 atoms): from 45 s (1 face) to 3.5 min (17 faces) on 16 vCPUs (AMD EPYC), summing to 5.0 min.", "Our DFT code, r²SCAN relaxation in a fixed cell, 3 runs (cell with vacuum): from 1.9 min (32 atoms, 55 k-points, 4 steps) to 12 min (80 atoms, 16 k-points, 7 steps) on 16 vCPUs (Intel Xeon), summing to 25 min.", "Our DFT code, r²SCAN single point, 6 runs: from 40 s (16 atoms, 896 k-points) to 4.5 min (80 atoms, 30 k-points, cell with vacuum) on 16 vCPUs, summing to 9.2 min.", "Together these used 11 vCPU-hours.", "These runs were for 3 cuts of its faces together."]}}